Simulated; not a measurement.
{"formula": "SrAuAs2", "space_group": "Cmcm", "property": "electric field gradients and quadrupole couplings", "method": {"name": "r²SCAN", "program": "dft", "known_error": "These runs use's own PAW data, which differ from the ground state's."}, "notes": ["The gradients are for atoms at rest. Vzz is the tensor's principal value of largest size. A coupling is the size of eQVzz/h, for the isotope's tabulated quadrupole moment Q (Stone, IAEA, INDC(NDS)-0833, 2021). A site's number counts its element's sites in the structure's order.", "Spin–orbit coupling is left out, which can move the gradients at and beside Au. In our tests it moved some heavy elements' by next to nothing, and Bi's in Bi₂Se₃ by over half."], "caution": "Some of these results are doubtful; see the notes after them.", "structure": {"cell": {"a": 4.515, "b": 17.159, "c": 4.877}, "sites": [["Sr", "4c", 0, 0.1059, 0.25], ["Au", "4c", 0, 0.3241, 0.25], ["As", "4c", 0, 0.4733, 0.25], ["As", "4c", 0, 0.7459, 0.25]], "relaxed_in": "r²SCAN", "starting_structure": "a calculated one from the Alexandria database"}, "values": {"sites": {"Sr": {"Vzz_1e21_V_per_m2": 2.27, "asymmetry": 0.01, "isotope": "87Sr", "quadrupole_coupling_size_MHz": 16.8, "highest_NQR_line_MHz": 2.79}, "Au": {"Vzz_1e21_V_per_m2": -11.7, "asymmetry": 0.95, "Vzz_axis": "along b (towards a neighbouring As)", "isotope": "197Au", "quadrupole_coupling_size_MHz": 155, "highest_NQR_line_MHz": 88.3}, "As1": {"Vzz_1e21_V_per_m2": 23.6, "asymmetry": 0.4, "isotope": "75As", "quadrupole_coupling_size_MHz": 178, "highest_NQR_line_MHz": 91.1}, "As2": {"Vzz_1e21_V_per_m2": -16.1, "asymmetry": 0.44, "isotope": "75As", "quadrupole_coupling_size_MHz": 121, "highest_NQR_line_MHz": 62.4}}}, "ground_state": {"method": "r²SCAN", "program": "dft", "energy_above_hull_meV_per_atom": 122, "magnetic_order": "none"}, "notes_on_the_results": {"notes": ["By Löwdin's projections in the DFT code, Au's d orbitals hold 9.58 electrons, and dxy + dx²−y² − (dxz + dyz)/2 − dz² is −0.02, with z along the axis of Vzz. These counts move charge from anions to cations, so they compare only between sites with like neighbours, and to about 0.03 electron. A positive imbalance makes Vzz more positive, but uneven p orbitals, which aren't counted, often outweigh it.", "The gradient at Au is less sure than the known error says. Those of linear gold(I) were 11 to 38% too small, and those of square-planar gold(III) up to 1.9 mm/s off, most of all where the measured one is near zero.", "At Sr, As1 and As2, a coarser mesh of k-points may change the gradient by up to a quarter, or by 0.04 × 10²¹ V/m² where it is small.", "Where the asymmetry is near 1, Vzz's sign and axis say little."]}, "run_times": {"this_property": ["r²SCAN single point with electric field gradients (8 atoms, 2,240 k-points): 2.4 min on 4 vCPUs (Intel Xeon).", "r²SCAN single point with electric field gradients on a coarser k-mesh as a check (8 atoms, 1,080 k-points): 71 s on 4 vCPUs (Intel Xeon).", "r²SCAN single point (8 atoms, 540 k-points): 55 s on 4 vCPUs (Intel Xeon).", "Together these used 18 vCPU-minutes."]}}